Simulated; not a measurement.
{"molecule": "P(O)H", "what": "The cross section and rate for the ionisation of hydridooxophosphorus by electrons, with its polarisability, in the gas", "formula": "HOP", "about": "Each species is calculated as one molecule in vacuum, in its lowest form found. Molecules are chosen to fill series, and some have never been made.", "series": ["The ions of M(O)H, in the gas", "The ions of P(O)X, in the gas", "The ions of POₙH, in the gas", "The ions of P(O)Hₙ, in the gas"], "method": {"structure": "The lowest form found of the neutral, a singlet, from starts that the learned potential OrbMol-v2 proposed. It was relaxed in ωB97X-D3(BJ), in PySCF.", "cross_section": "The binary-encounter-Bethe (BEB) model of Kim and Rudd (Phys. Rev. A 50, 3954), a formula with no fitted constant, on the binding and kinetic energies of Hartree–Fock orbitals from PySCF 2.15.1. Those are in def2-TZVP. The level with the largest share (94%) of the orbital that ωB97X-D3(BJ)'s ion lacks is moved to ωB97M-V's vertical ionisation energy, as is any that lies above that, and the others keep Hartree–Fock's energies, which are often too deep. The rates depend strongly on those levels, so they're rougher than the peak. It's the total over all the ions that a collision gives, but leaves out excitation followed by autoionisation. Orbitals of like energies are listed together. Atoms beyond Ne have that basis uncontracted, and SBKJC core potentials, after Huo and Kim (Chem. Phys. Lett. 319, 576). Ionisation from those cores is left out.", "on_G₀W₀'s_levels": "The same sum, on ωB97X-D3(BJ)'s orbitals in that basis, with their binding energies from PySCF's G₀W₀ (density-fitted, by analytic continuation), and with no level moved. Each estimates a band of the photoelectron spectrum, without spin–orbit coupling, though beyond about 20 eV a real band often breaks up into satellites. Levels that DFT puts deeper than 40 eV only keep DFT's energies, and are marked so. A level's make-up is Löwdin's, in the free atoms' orbitals.", "dipole_and_polarisability": "ωB97M-V without its VV10 term, in PySCF, with all electrons in x2c-TZVPPall and diffuse functions. The polarisability is the electronic part alone, from the dipole in small static fields."}, "checks_against_measurements": ["On 13 measured peak cross sections of main-group molecules (etchants, CO2 and halides of Si, Ga, Ge and Sn), BEB on Hartree–Fock's levels is off by a mean of 1.54 Å² (20.6%), and it misses the limits that were set beforehand (20% in values, 50% in their differences, and 85% of those with the right sign). Its mean signed error is -9.8%, and its largest is 3.71 Å². Its differences between related molecules are 38% off, and 10 of the 11 that are clearly not zero have the right sign. On those 13, BEB on G₀W₀'s levels is off by 22.7%, and misses the limits too. On 7 more (alcohols, oxides of nitrogen and C2H2), which are too few to judge, the two are off by 12.5% and 20.6%, or 16.1% and 19.5% with a rough value for SiMe4.", "The rates, and the cross sections away from the peak, aren't checked.", "On 240 measured photoelectron bands up to 20 eV, of 50 small closed-shell molecules with no metal (matched in order), G₀W₀ is off by a mean of 0.24 eV (1.6%) and at most 1.0 eV, which passes the limit of 3% that was set beforehand. On 58 measured first bands of closed shells, many with heavy atoms, G₀W₀ is off by a mean of 0.15 eV (1.3%) and at most 0.5 eV, which passes the limit of 3% that was set beforehand. Radicals' aren't checked.", "On 16 measured polarisabilities (of hydrides, halides, three metallocenes and OsO4), ωB97M-V is off by a mean of 0.31 Å³ (3.6%), which passes the limit of 6% that was set beforehand, as do its trends. It had no case like this one, so this counts as unchecked."], "vertical_ionisation_energy_eV": {"ωB97M-V": 10.35, "PBE0-D3(BJ)": 10.27, "r²SCAN-D4": 10.15, "B2GP-PLYP-D3(BJ)": 10.42, "CCSD(T)": 10.4}, "Hartree–Fock_orbitals_[binding_eV,kinetic_eV,electrons]": [[10.8, 31.9, 2, "moved to the ionisation energy"], [13.9, 44.1, 2], [14.9, 48.7, 2], [16.5, 44.6, 2], [21.2, 27.5, 2], [36.4, 68.6, 2], [559.7, 794.6, 2]], "BEB_cross_section_Å²": {"12 eV": 0.205, "15 eV": 0.621, "20 eV": 1.63, "30 eV": 3.19, "50 eV": 4.49, "70 eV": 4.81, "100 eV": 4.74, "200 eV": 3.82, "500 eV": 2.27, "1000 eV": 1.38}, "its_peak": {"eV": 78, "Å²": 4.83}, "BEB_rate_coefficient_for_Maxwellian_electrons_m³_per_s": {"kT = 2 eV": {"value": 1.1e-16, "with_the_methods'_highest_and_lowest_ionisation_energies": [1e-16, 1.2e-16]}, "kT = 3 eV": {"value": 8.8e-16, "with_the_methods'_highest_and_lowest_ionisation_energies": [8.6e-16, 9.5e-16]}, "kT = 5 eV": {"value": 5.9e-15, "with_the_methods'_highest_and_lowest_ionisation_energies": [5.8e-15, 6.2e-15]}, "kT = 10 eV": {"value": 3.2e-14, "with_the_methods'_highest_and_lowest_ionisation_energies": [3.2e-14, 3.3e-14]}}, "on_G₀W₀'s_levels": {"G₀W₀_levels_[binding_eV,kinetic_eV,electrons,make-up]": [[10.4, 38.3, 2, "40% O 2p, 25% P 3p"], [13.6, 46.7, 4, "68% O 2p, 24% P 3p"], [15.0, 43.7, 2, "55% O 2p, 24% P 3p"], [19.5, 26.2, 2, "45% P 3s, 20% H 1s"], [31.1, 68.0, 2, "69% O 2s"], [523.2, 793.9, 2, "100% O 1s", "DFT's"]], "BEB_cross_section_Å²": {"12 eV": 0.173, "15 eV": 0.631, "20 eV": 1.75, "30 eV": 3.43, "50 eV": 4.82, "70 eV": 5.16, "100 eV": 5.07, "200 eV": 4.08, "500 eV": 2.42, "1000 eV": 1.47}, "its_peak": {"eV": 77, "Å²": 5.18}, "BEB_rate_coefficient_for_Maxwellian_electrons_m³_per_s": {"kT = 2 eV": 1e-16, "kT = 3 eV": 9e-16, "kT = 5 eV": 6.3e-15, "kT = 10 eV": 3.4e-14}, "agreement": "Its first level, at 10.41 eV, is 1% above ωB97M-V's vertical ionisation energy. Its peak is 7% above that on Hartree–Fock's levels, and its rate at kT = 3 eV is 2% above theirs."}, "in_ωB97M-V": {"dipole_moment_D": 2.41, "mean_polarisability_Å³": 4.18}, "atoms_in_ωB97X-D3(BJ)_Å": "P 0.000 0.000 0.000; O 0.853 0.210 -1.188; H 0.774 -0.905 0.845", "run_times": ["ωB97X-D3(BJ) relaxations of a neutral species, with its vibrations, and its single points in four functionals and with spin–orbit coupling, and its ions at that structure, its Hartree–Fock orbitals and its dipole in small fields, in PySCF (3 atoms): 41 s on 4 vCPUs (AMD EPYC).", "ωB97X-D3(BJ) single points of a neutral and its cation, with the neutral's Hartree–Fock orbitals and G0W0 levels, in PySCF (3 atoms): 14 s on 4 vCPUs (AMD EPYC)."]}